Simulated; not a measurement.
{"formula": "CaPd4In2Ga", "space_group": "R-3m", "property": "relaxed structure and formation energy", "method": {"name": "r²SCAN", "program": "dft", "known_error": "On alloys and other crystals with few anions or none in our tests, it missed measured formation enthalpies by 0.05 eV per atom and volumes by 1.5% on average. Its competing phases and elements may have used any of our builds. Put on one zero, their energies agreed within 0.13 meV per atom in nine of ten, but about one magnetic run in fifty ended in another state."}, "notes": ["The hull is built from a list of measured and predicted phases of these elements, in the same method. Most of those were relaxed by a learned potential and then loosely by DFT, which in a few left the potential's cell as it was.", "In our tests the cohesive energies of 22 transition metals missed by 0.4 eV per atom on average, and a compound carries its elements' errors in proportion.", "The states at the Fermi level are averaged over about 0.1 eV.", "A label such as Pd1 counts that element's sites, in the structure's order.", "Our list of phases has no other structure of this formula, so none was compared."], "values": {"formation_energy_eV_per_atom": -0.643, "energy_above_hull_meV_per_atom": 75, "cohesive_energy_eV_per_atom": 3.91, "band_gap_eV": 0.0, "states_at_fermi_level_per_eV_per_atom": 0.33, "unenhanced_sommerfeld_coefficient_mJ_per_K2_per_mol_of_atoms": 0.77, "density_g_per_cm3": 8.81, "volume_Å3_per_atom": 18.03, "magnetic_order": "none", "dimensions_of_bonding": 3, "is_polar": false, "nearest_neighbours_Å": {"Pd–Ga": 2.45, "Pd–In": 2.69, "Ca–Pd": 3.05}, "neighbours": {"Ca": "8 Pd (6 at 3.05 and 2 at 3.13 Å) and 6 In at 3.30 Å", "Pd1": "3 Ga at 2.77 Å, 4 In (1 at 2.81 and 3 at 2.89 Å), 6 Pd (3 at 3.11 and 3 at 3.12 Å) and 1 Ca at 3.13 Å", "Pd2": "1 Ga at 2.45 Å, 4 In (3 at 2.69 and 1 at 3.48 Å), 3 Ca at 3.05 Å and 3 Pd at 3.11 Å", "In": "8 Pd (7 at 2.69 to 2.89 and 1 at 3.48 Å), 3 Ca at 3.30 Å and 3 Ga at 3.31 Å", "Ga": "8 Pd (2 at 2.45 and 6 at 2.77 Å, the nearest two 180° apart) [cube]"}, "lowest_mixture_of_other_formulas": [{"formula": "CaPd3Ga2", "space_group": "Imma", "share_of_atoms": 0.375, "formation_energy_eV_per_atom": -0.818, "structure_is_from": "our own calculations"}, {"formula": "CaPd3In2", "space_group": "P6mm", "share_of_atoms": 0.375, "formation_energy_eV_per_atom": -0.715, "structure_is_from": "our own calculations"}, {"formula": "Pd13In9", "space_group": "P-3m1", "share_of_atoms": 0.131, "formation_energy_eV_per_atom": -0.588, "structure_is_by_analogy": true}, {"formula": "Pd2In3", "space_group": "P-3m1", "share_of_atoms": 0.119, "formation_energy_eV_per_atom": -0.556, "structure_is_from": "the Materials Project"}], "energy_above_that_mixture_meV_per_atom": 75}, "structure": {"cell": {"a": 4.586, "c": 23.756}, "sites": [["Ca", "3a", 0, 0, 0], ["Pd", "6c", 0, 0, 0.1318], ["Pd", "6c", 0, 0, 0.3968], ["In", "6c", 0, 0, 0.2501], ["Ga", "3b", 0, 0, 0.5]], "relaxed_in": "r²SCAN", "before_relaxation": {"source": "a calculated one from the Alexandria database", "space_group": "R-3m", "cell": {"a": 4.684, "c": 22.865}, "sites": [["Ca", "3a", 0, 0, 0], ["Pd", "6c", 0, 0, 0.1322], ["Pd", "6c", 0, 0, 0.3906], ["In", "6c", 0, 0, 0.2539], ["Ga", "3b", 0, 0, 0.5]]}}, "notes_on_the_results": {"notes": ["DFT reaches this structure both by itself and after a learned potential has taken the relaxation's first steps. No distortion of lower symmetry was looked for, except any that an order of spins or orbitals brings, so the crystal may be unstable against one.", "The formation energy is relative to fcc Ca, fcc Pd (ferromagnetic in r²SCAN, unlike the real metal; the moments lower that metal by about 10 meV per Pd atom), tetragonal In and α-Ga.", "No lower state came from starting with parallel spins."]}, "run_times": {"relaxation_and_ground_state": ["The learned potential PET-MAD, first guess at the structure, which DFT may not use (8 atoms): 17 s on 4 vCPUs (AMD EPYC).", "r²SCAN single point, 6 runs (8 atoms): from 6 s (64 k-points, spin-polarised) to 20 s (784 k-points) on 4 vCPUs (AMD EPYC), summing to 74 s.", "r²SCAN relaxation, 3 runs (8 atoms): from 9 s (108 k-points, 5 steps) to 24 s (256 k-points, 7 steps) on 4 vCPUs (AMD EPYC), summing to 49 s.", "r²SCAN single point with band energies (8 atoms, 392 k-points, bands at 154 k-points): 10 s on 16 vCPUs (AMD EPYC).", "Together these used 12 vCPU-minutes."]}}